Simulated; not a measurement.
{"formula": "CdGeN2", "space_group": "Pna2_1", "property": "point defect", "of": {"defect": "Sb on Ge's site"}, "method": {"name": "DD-RSH-CAM supercell at one k-point, with the atoms held where r²SCAN left them after a search in PBEsol, and corrected for its size", "program": "VASP 6.6.1, with our DFT code for the band gap and the permittivities, and pydefect 0.10.1 for the correction", "known_error": "Seventeen donors' levels were 0.19 eV from measured ones on average, but the six deeper than 0.1 eV were 0.4 off and the worst 1.7."}, "notes": ["Charges from +1 to −1 were calculated, in a supercell of 64 atoms whose images lie 10.4 Å apart. There, at one mean-value k-point, away from Γ, VASP relaxed eight defect structures with PBEsol, and then, with r²SCAN, the best at each charge that the defect held. A relaxation stops, often at its first step in the second functional, once it is predicted to gain under 4 meV more in the first or 8 meV in the second, and that gain is counted. One that runs out of steps may have up to 50 meV left. The size correction (after Kumagai and Oba) uses a static permittivity of 10.8 to 11.9 by axis.", "Only the nearest neighbours are listed, so longer bonds may be left out.", "A shallow level's depth isn't the hybrid's own, since the model takes its mass and permittivity from the study in r²SCAN.", "The remaining notes are on the crystal's structure and ground state.", "The gap in r²SCAN is typically 20 to 30% too narrow, by our tests."], "caution": "Some of these results are doubtful; see the notes after them.", "values": {"host_band_gap_eV": 2.53, "stable_charges": [1, 0], "transition_levels": [{"charges": "+1/0", "above_valence_band_eV": 2.51, "below_conduction_band_eV": 0.02, "kind": "shallow donor"}]}, "structure": {"cell": {"a": 5.613, "b": 6.891, "c": 5.425}, "sites": [["Cd", "4a", 0.0789, 0.1236, 0], ["Ge", "4a", 0.0662, 0.6254, 0.0033], ["N", "4a", 0.0475, 0.5928, 0.3435], ["N", "4a", 0.1143, 0.1576, 0.4151]], "relaxed_in": "r²SCAN", "starting_structure": "a calculated one from the Materials Project"}, "ground_state": {"method": "r²SCAN", "program": "our DFT code", "energy_above_hull_meV_per_atom": 0, "magnetic_order": "none"}, "notes_on_the_results": {"notes": ["VASP then ran DD-RSH-CAM on two of the defect's structures and on the perfect cell, with the atoms held. Those are the states that were stable in r²SCAN or might become so, and the hybrid hasn't tested any other charge. The valence-band top is the perfect cell's highest level, moved by r²SCAN's step from its k-point to the true top, and the gap of 2.5 eV is DD-RSH-CAM's by our DFT code. DD-RSH-CAM's share of exact exchange falls from 100% at short range to 16% at long range, which is the inverse of the crystal's electronic permittivity, and is half way between at 0.3 Å.", "As the Fermi level rises through the gap, the defect's charge goes from +1 to 0. (+1/0) is shallow: no deeper state of its electron was found, and a hydrogen-like model with a calculated band mass of 0.17 free-electron masses binds it by roughly 0.018 eV. No negative state was found to be stable in the gap.", "Counting from the valence-band top, the study from r²SCAN's energies, in HSE06's gap of 2.3 eV, has (+1/0) shallow, about 0.018 eV from the conduction-band bottom by a hydrogen-like model.", "At a charge of +1, it has 4 N at 1.98 Å, where Ge had 4 N at 1.86 Å.", "In DD-RSH-CAM some of the charge is in a band at a charge of 0, so that state is left out.", "At a charge of −1 the extra electrons spread widely from each of the search's usual starting structures that settled in PBEsol, whose conduction band lies too low. So three distorted starting structures were relaxed again at a k-point where that band lies 0.87 eV higher. None gave a settled structure with those electrons localised in the gap. A DX centre isn't ruled out.", "These further numbers aren't settled. A state at a charge of 0 isn't counted, since some of the charge is in a band. If it is counted, then by DD-RSH-CAM's own states, at +1 and 0, (+1/0) lies 0.75 eV inside the conduction band. The energy of so spread an electron depends on the cell. At its one k-point, the perfect crystal's lowest empty level lies 1.37 eV above the conduction-band bottom, and the electron gains up to 0.31 eV by exchange with itself."]}, "run_times": {"this_property": ["Our DFT code, r²SCAN DFPT permittivity and Born charges with their ground state (16 atoms, 120 k-points, further k-points of its own for the field's response): 84 s on 16 vCPUs (AMD EPYC).", "Our DFT code, RPA@r²SCAN dielectric matrix at one q-point with its ground state (16 atoms, 2 k-points, 875 empty bands, 150 eV screening cutoff): 15 s on 16 vCPUs (Intel Xeon).", "Our DFT code, DD-RSH-CAM single point (16 atoms, 90 k-points): 1.7 min on 16 vCPUs (Intel Xeon).", "Our DFT code, DD-RSH-CAM's screened stand-in single point with band energies (16 atoms, 90 k-points, bands at 1 k-point): 2.6 min on 16 vCPUs (AMD EPYC).", "Our DFT code, r²SCAN single point (16 atoms, 48 k-points): 8 s on 4 vCPUs (Intel Xeon 6975P-C).", "Our DFT code, HSE06 single point with band energies (16 atoms, 90 k-points, bands at 1 k-point): 1.9 min on 16 vCPUs (AMD EPYC).", "Our DFT code, r²SCAN single point with band energies (16 atoms, 108 k-points, bands at 4 k-points): 14 s on 4 vCPUs (AMD EPYC 9R45).", "Our DFT code, r²SCAN DFPT Γ-point phonons, permittivity and Born charges with their ground state (16 atoms, 120 k-points, further k-points of its own for the field's response): 9 s on one H100 GPU.", "pydefect, finite-size charge corrections, 8 runs: 2 to 6 s each on 4 vCPUs (AMD EPYC), summing to 27 s.", "Its runs, timed or not, include those on the perfect crystal, and the semilocal search for the defect's structures."]}}